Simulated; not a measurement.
{"formula": "Pd6GaSn", "space_group": "P4/mmm", "property": "relaxed structure and formation energy", "method": {"name": "r²SCAN", "program": "dft", "known_error": "On alloys and other crystals with few anions or none in our tests, it missed measured formation enthalpies by 0.05 eV per atom and volumes by 1.5% on average. Its competing phases and elements may have used any of our builds. Put on one zero, their energies agreed within 0.13 meV per atom in nine of ten, but about one magnetic run in fifty ended in another state."}, "notes": ["A learned potential took the relaxation's first steps, and DFT finished it. No distortion of lower symmetry was looked for, except any that an order of spins or orbitals brings, so the crystal may be unstable against one.", "The values with spin–orbit coupling rest on a further run, with no atom moved. All the others leave it out.", "The hull is built from a list of measured and predicted phases of these elements, in the same method. Most of those were relaxed by a learned potential and then loosely by DFT, which in a few left the potential's cell as it was.", "In our tests the cohesive energies of 22 transition metals missed by 0.4 eV per atom on average, and a compound carries its elements' errors in proportion.", "The states at the Fermi level are averaged over about 0.1 eV.", "A label such as Pd1 counts that element's sites, in the structure's order.", "The formation energy is relative to fcc Pd (ferromagnetic in r²SCAN, unlike the real metal; the moments lower that metal by about 10 meV per Pd atom), α-Ga and grey Sn.", "Our list of phases has no other structure of this formula, so none was compared.", "r²SCAN puts grey tin, the reference for Sn, about 0.1 eV per atom too far below white tin, the metal (against the real difference in Mehl et al., arXiv:2010.07168). So a metal's formation energy can be about 0.1 eV too high for each Sn atom, as our fit to measured intermetallics also finds, with a wide scatter. That changes its energy above the hull only where elemental Sn is a competing phase."], "values": {"formation_energy_eV_per_atom": -0.467, "energy_above_hull_meV_per_atom": 37, "cohesive_energy_eV_per_atom": 4.3, "band_gap_eV": 0.0, "states_at_fermi_level_per_eV_per_atom": 0.71, "unenhanced_sommerfeld_coefficient_mJ_per_K2_per_mol_of_atoms": 1.68, "density_g_per_cm3": 11.18, "volume_Å3_per_atom": 15.35, "magnetic_order": "none", "formation_energy_with_spin_orbit_eV_per_atom": -0.464, "band_gap_with_spin_orbit_eV": 0.0, "states_at_fermi_level_with_spin_orbit_per_eV_per_atom": 0.7, "dimensions_of_bonding": 3, "is_polar": false, "nearest_neighbours_Å": {"Pd–Ga": 2.74, "Pd–Pd": 2.74, "Pd–Sn": 2.8}, "neighbours": {"Pd1": "8 Pd at 2.74 Å and 4 Ga at 2.80 Å [cuboctahedron]", "Pd2": "4 Sn at 2.80 Å and 8 Pd at 2.83 Å [cuboctahedron]", "Pd3": "8 Pd (2 at 2.74, 4 at 2.80 and 2 at 2.83 Å), 2 Ga at 2.74 Å and 2 Sn at 2.83 Å [cuboctahedron]", "Ga": "12 Pd (8 at 2.74 and 4 at 2.80 Å) [cuboctahedron]", "Sn": "12 Pd (4 at 2.80 and 8 at 2.83 Å) [cuboctahedron]"}, "shortest_distances_of_other_pairs_Å": {"Ga–Sn": 3.9, "Ga–Ga": 3.97, "Sn–Sn": 3.97}, "lowest_mixture_of_other_formulas": [{"formula": "Pd13Ga5", "space_group": "C2/m", "share_of_atoms": 0.45, "formation_energy_eV_per_atom": -0.558, "structure_is_from": "the Materials Project"}, {"formula": "Pd3Sn", "space_group": "Pm-3m", "share_of_atoms": 0.4, "formation_energy_eV_per_atom": -0.5, "structure_is_from": "the Materials Project"}, {"formula": "Pd5Sn", "space_group": "Cmme", "share_of_atoms": 0.15, "formation_energy_eV_per_atom": -0.353, "structure_is_by_analogy": true}], "energy_above_that_mixture_meV_per_atom": 37}, "structure": {"cell": {"a": 3.966, "c": 7.805}, "sites": [["Pd", "1a", 0, 0, 0], ["Pd", "1b", 0, 0, 0.5], ["Pd", "4i", 0, 0.5, 0.2415], ["Ga", "1c", 0.5, 0.5, 0], ["Sn", "1d", 0.5, 0.5, 0.5]], "relaxed_in": "r²SCAN", "before_relaxation": {"source": "a calculated one from the Alexandria database", "space_group": "P4/mmm", "cell": {"a": 3.99, "c": 7.928}, "sites": [["Pd", "1a", 0, 0, 0], ["Pd", "1b", 0, 0, 0.5], ["Pd", "4i", 0, 0.5, 0.2421], ["Ga", "1c", 0.5, 0.5, 0], ["Sn", "1d", 0.5, 0.5, 0.5]]}}, "notes_on_the_results": {"notes": ["The relaxed crystal is itself among the listed phases, one from Alexandria.", "No lower state came from starting with parallel or opposed spins."]}, "run_times": {"relaxation_and_ground_state": ["The learned potential PET-MAD, first guess at the structure, which DFT may not use (8 atoms): 14 s on 4 vCPUs (Intel Xeon).", "r²SCAN single point, 12 runs: from 7 s (8 atoms, 294 k-points, light settings) to 33 s (16 atoms, 196 k-points, spin-polarised, light settings) on 4 vCPUs (AMD EPYC), summing to 3.1 min.", "r²SCAN relaxation (8 atoms, 294 k-points, 5 steps): 14 s on 4 vCPUs (AMD EPYC).", "r²SCAN relaxation (8 atoms, 810 k-points, 6 steps): 15 s on 16 vCPUs (AMD EPYC).", "r²SCAN single point with band energies (8 atoms, 384 k-points, bands at 186 k-points): 19 s on 4 vCPUs (AMD EPYC).", "r²SCAN single point with density of states (8 atoms, 144 k-points, 1,152-point k-mesh for the density of states): 17 s on 4 vCPUs (AMD EPYC).", "r²SCAN+SOC single point with density of states (8 atoms, 144 k-points, 1,152-point k-mesh for the density of states): 18 s on 16 vCPUs (AMD EPYC).", "Together these used 26 vCPU-minutes."]}}